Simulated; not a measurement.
{"formula": "PtGa2I6Cl2", "space_group": "C2/m", "property": "electric field gradients and quadrupole couplings", "method": {"name": "r²SCAN+rVV10", "program": "dft", "known_error": "In our tests on 74 crystals, 83 quadrupole couplings of various elements lay typically 10% from the measured ones, and within 25% four times in five, though small ones can be far off."}, "notes": ["The gradients are for atoms at rest. Vzz is the tensor's principal value of largest size. A coupling is the size of eQVzz/h, for the isotope's tabulated quadrupole moment Q (Stone, IAEA, INDC(NDS)-0833, 2021). A site's number counts its element's sites in the structure's order.", "Spin–orbit coupling is left out, which can move the gradients at and beside Pt and I. In our tests it moved some heavy elements' by next to nothing, and Bi's in Bi₂Se₃ by over half.", "The remaining notes are on the crystal's structure and ground state.", "With spin–orbit coupling a gap in r²SCAN+rVV10 is usually too narrow, so it needn't be nearer the real one than the gap without."], "caution": "Some of these results are doubtful; see the notes after them.", "values": {"sites": {"Pt": {"Vzz_1e21_V_per_m2": null}, "Ga": {"Vzz_1e21_V_per_m2": 7.49, "asymmetry": 0.82, "isotope": "69Ga", "quadrupole_coupling_size_MHz": 31.0, "highest_NQR_line_MHz": 17.1}, "I1": {"Vzz_1e21_V_per_m2": 66.5, "asymmetry": 0.01, "isotope": "127I", "quadrupole_coupling_size_MHz": 1107, "highest_NQR_line_MHz": 332}, "I2": {"Vzz_1e21_V_per_m2": -61.5, "asymmetry": 0.45, "isotope": "127I", "quadrupole_coupling_size_MHz": 1024, "highest_NQR_line_MHz": 296}, "Cl": {"Vzz_1e21_V_per_m2": 19.4, "asymmetry": 0.01, "Vzz_axis": "towards a neighbouring Ga", "isotope": "35Cl", "quadrupole_coupling_size_MHz": 38.4, "highest_NQR_line_MHz": 19.2}}}, "structure": {"cell": {"a": 12.936, "b": 7.909, "c": 7.755, "beta": 92.05}, "sites": [["Pt", "2a", 0, 0, 0], ["Ga", "4i", 0.2172, 0, 0.3288], ["I", "4i", 0.1605, 0, 0.6348], ["I", "8j", 0.1168, 0.2329, 0.1461], ["Cl", "4i", 0.381, 0, 0.2924]], "relaxed_in": "r²SCAN+rVV10", "starting_structure": "a calculated one from the Open Quantum Materials Database"}, "ground_state": {"method": "r²SCAN+rVV10", "program": "dft", "energy_above_hull_meV_per_atom": 16, "magnetic_order": "none"}, "notes_on_the_results": {"notes": ["In 10²¹ V/m², Vzz comes out as −18.5 (asymmetry 0.04) at Pt. That isn't given as a value, since it's what is left of large parts that cancel, on which our codes have disagreed.", "By Löwdin's projections, Cl's p orbital along the axis of Vzz holds 1.60 electrons, and the two across it 1.91 each on average. These counts move charge from anions to cations, so they compare only between sites with like neighbours, and to about 0.03 electron. In our tests such counts followed large changes of a gradient, but not always those of about 10%.", "Where the asymmetry is near 1, Vzz's sign and axis say little.", "The remaining notes are on the crystal's structure and ground state.", "In our tests on crystals of molecules, so narrow a gap in r²SCAN+rVV10 was typically 25 to 40% narrower than HSE06's."]}, "run_times": {"this_property": ["r²SCAN+rVV10 single point with electric field gradients (11 atoms, 5×5×5 k-mesh): 15 s on 16 vCPUs (Intel Xeon).", "r²SCAN+rVV10 single point (11 atoms, 5×5×5 k-mesh): 20 s on 16 vCPUs (Intel Xeon).", "Together these used 9.3 vCPU-minutes."]}}